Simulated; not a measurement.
{"formula": "CaScPd6", "space_group": "P4/mmm", "property": "orbital make-up of the electronic states", "method": {"name": "r²SCAN, with Löwdin's projections of the states", "program": "our DFT code", "known_error": "In our tests on 61 crystals, our DFT code and VASP agreed within 0.05 eV on a centre and 1 point on a share nine times in ten, but another choice of orbitals often changes a share by 10 to 60% of itself, and typically moves a centre by 0.1 eV, or by 0.3 for an early metal's d and 0.7 for a metal's p."}, "notes": ["Our DFT code projects the states on free atoms' orbitals, made orthogonal by Löwdin's method, and our own script averages over energy, so counts and shares are approximate.", "A shell's centre is the mean energy of the middle 80% of its filled states, over all its element's atoms, and its marks are the means around their 10% and 90% points. Its count includes its share of the bonds, so a formally empty shell has one too.", "Energies are from the Fermi level, and states are counted down to −12 eV, or −17 for Sc 3d. A shell may have gaps between its marks, so its centre is a mean and needn't be a level. Weight in a distant band can pull a mark far out, and the centre too.", "Densities of states are of both spins, and are converged to about 5%, except beside narrow peaks and in dips. Those at the Fermi level are averaged over about 0.1 eV, so beside a steep edge they take in its tail.", "The rest of the states lies in shells that aren't named, such as most elements' outer s, or in no orbital, as between the atoms. Most metals' empty p shells aren't projected on, so their neighbours' counts and shares take in part of that weight.", "The empty d shell of Ca is projected on for the shares, and not for the counts.", "The d shells of Ca and Sc are wide enough to take in part of the neighbours' states, so their weight in the filled states and at the Fermi level can be too high."], "structure": {"cell": {"a": 4.042, "c": 8.037}, "sites": [["Ca", "1a", 0, 0, 0], ["Sc", "1b", 0, 0, 0.5], ["Pd", "1c", 0.5, 0.5, 0], ["Pd", "1d", 0.5, 0.5, 0.5], ["Pd", "4i", 0, 0.5, 0.2622]], "relaxed_in": "r²SCAN", "starting_structure": "a calculated one, made by putting other elements into a structure from the Materials Project or the Crystallography Open Database and relaxing it with the learned potential PET-OMat"}, "values": {"filled_shells": {"Sc 3d": {"electrons_per_atom": 1.7, "centre_eV": -2.69, "lower_mark_eV": -4.3, "upper_mark_eV": -0.7}, "Pd 4d": {"electrons_per_atom": 9.4, "centre_eV": -2.5, "lower_mark_eV": -4.1, "upper_mark_eV": -0.9}}, "states_at_the_fermi_level_per_eV_per_atom": 0.73, "mean_states_per_eV_per_atom_in_ranges_from_the_fermi_level": {"−1.5 to 0 eV": 1.2, "−0.3 to 0 eV": 0.97, "0 to 0.3 eV": 0.45, "0 to 1.5 eV": 0.23}, "shares_at_the_fermi_level_percent": {"Pd 4d": 62, "Sc 3d": 9, "Ca 3d": 6, "the rest": 23}, "states_at_the_fermi_level_per_eV_per_atom_of_its_element": {"Ca 3d": 0.35, "Sc 3d": 0.51, "Pd 4d": 0.6}}, "ground_state": {"method": "r²SCAN", "program": "our DFT code", "energy_above_hull_meV_per_atom": 25, "magnetic_order": "none"}, "notes_on_the_results": {"notes": ["Within 1.5 eV of the Fermi level the density of states, per eV and atom and averaged over about 0.1 eV, is highest (2.59) at the lower end of that range. Within 1.5 eV of the Fermi level it is lowest (0.056) at the upper end of that range."]}, "run_times": {"this_property": ["Our DFT code, r²SCAN single point with density of states, 2 runs (8 atoms, 405 k-points, 2,048-point k-mesh for the density of states): 45 to 47 s each on 4 vCPUs (AMD EPYC).", "Of these, the runs added for the analysis of the shells (methods run: r²SCAN) used 3.0 vCPU-minutes.", "Of these, the runs added for the analysis of the Fermi level (methods run: r²SCAN) used 3.1 vCPU-minutes.", "A calculation may also rest on runs that weren't added for it."]}}